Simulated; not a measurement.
{"formula": "Cr3Pd2", "space_group": "C2/m", "property": "relaxed structure and formation energy", "method": {"name": "r²SCAN", "program": "dft", "known_error": "On magnetic metals in our tests, it missed measured formation enthalpies by 0.08 eV per atom and volumes by 2% on average. Its competing phases and elements may have used any of our builds. Put on one zero, their energies agreed within 0.13 meV per atom in nine of ten, but about one magnetic run in fifty ended in another state."}, "notes": ["A learned potential took the relaxation's first steps, and DFT finished it. No distortion of lower symmetry was looked for, except any that an order of spins or orbitals brings, so the crystal may be unstable against one.", "The hull is built from a list of measured and predicted phases of these elements, in the same method. Most of those were relaxed by a learned potential and then loosely by DFT, which in a few left the potential's cell as it was.", "In our tests the cohesive energies of 22 transition metals missed by 0.4 eV per atom on average, and a compound carries its elements' errors in proportion.", "The states at the Fermi level are averaged over about 0.1 eV.", "A label such as Cr1 counts that element's sites, in the structure's order.", "Our list of phases has no other structure of this formula, so none was compared.", "r²SCAN puts the magnetic metals Cr, Fe and Co too low in energy beside many of their compounds, so one that has been made can seem unstable, most of all where that element is among its competing phases. In our tests, the formation energies of CoSb, Co₂P, Zr₂Co, HfCo₂, FeGe, FeSi and Cr₃Si lay about 0.1 to 0.2 eV per atom above measured ones, but those of Pt's alloys with Cr or Fe (CrPt₃, FePt, FePt₃ and Fe₃Pt) lay about as far below.", "r²SCAN can give a metal moments that are too large, or that the real one lacks, and can choose the wrong order.", "r²SCAN's large moments on Cr made several metals' volumes over 5% too large in our tests."], "structure": {"cell": {"a": 13.333, "b": 4.02, "c": 2.706, "beta": 95.54}, "sites": [["Cr", "2a", 0, 0, 0], ["Cr", "4i", 0.4031, 0, 0.3141], ["Pd", "4i", 0.1958, 0, 0.2222]], "relaxed_in": "r²SCAN", "before_relaxation": {"source": "a calculated one from the Open Quantum Materials Database", "space_group": "I4/mmm", "cell": {"a": 2.86, "c": 16.276}, "sites": [["Cr", "2a", 0, 0, 0], ["Cr", "4e", 0, 0, 0.4168], ["Pd", "4e", 0, 0, 0.188]]}}, "values": {"formation_energy_eV_per_atom": -0.026, "energy_above_hull_meV_per_atom": 93, "cohesive_energy_eV_per_atom": 3.76, "band_gap_eV": 0.0, "states_at_fermi_level_per_eV_per_atom": 0.6, "unenhanced_sommerfeld_coefficient_mJ_per_K2_per_mol_of_atoms": 1.4, "density_g_per_cm3": 8.48, "volume_Å3_per_atom": 14.44, "magnetic_order": "antiferromagnetic", "kind_of_order_is_decided_in_this_method": true, "net_moment_μB_per_formula_unit": 0.0, "dimensions_of_bonding": 3, "is_polar": false, "nearest_neighbours_Å": {"Cr–Cr": 2.58, "Cr–Pd": 2.62}, "neighbours": {"Cr1": "10 Cr (4 at 2.58, 2 at 2.71 and 4 at 2.95 Å) and 2 Pd at 2.62 Å [cuboctahedron]", "Cr2": "7 Cr at 2.58 to 2.95 Å and 5 Pd (2 at 2.74, 1 at 2.75 and 2 at 2.77 Å)", "Pd": "6 Cr at 2.62 to 2.77 Å and 6 Pd (2 at 2.71, 2 at 2.81 and 2 at 2.82 Å) [cuboctahedron]"}, "lowest_mixture_of_other_formulas": [{"formula": "CrPd", "space_group": "P4/mmm", "share_of_atoms": 0.8, "formation_energy_eV_per_atom": -0.149, "structure_is_by_analogy": true}, {"formula": "Cr", "share_of_atoms": 0.2}], "energy_above_that_mixture_meV_per_atom": 93}, "notes_on_the_results": {"notes": ["The crystal's relaxation began in space group I4/mmm with 5 atoms in the primitive cell, and didn't keep that symmetry.", "The formation energy is relative to antiferromagnetic bcc Cr and fcc Pd (ferromagnetic in r²SCAN, unlike the real metal; the moments lower that metal by about 10 meV per Pd atom)."]}, "run_times": {"relaxation_and_ground_state": ["The learned potential PET-OMat, first guess at the structure, which DFT may not use (5 atoms): 14 s on 4 vCPUs (AMD EPYC).", "r²SCAN single point, 2 runs (5 atoms, spin-polarised): 20 s (128 k-points) and 30 s (576 k-points, light settings) on 4 vCPUs (Intel Xeon).", "r²SCAN relaxation, 8 runs (spin-polarised): from 11 s (10 atoms, 280 k-points, 6 steps) to 45 s (10 atoms, 576 k-points, 6 steps) on 16 vCPUs, summing to 2.7 min.", "r²SCAN single point, 23 runs: from 8 s (5 atoms, 576 k-points, light settings) to 34 s (10 atoms, 288 k-points, spin-polarised, light settings) on 4 vCPUs (Intel Xeon), summing to 7.0 min.", "r²SCAN single point, 7 runs (10 atoms, spin-polarised): from 5 s to 22 s (both of those: 288 k-points, light settings) on 16 vCPUs, summing to 75 s.", "r²SCAN single point, 26 runs (spin-polarised): from 13 s (5 atoms, 480 k-points, light settings) to 2.3 min (10 atoms, 240 k-points, light settings) on 4 vCPUs (Intel Xeon), summing to 25 min.", "r²SCAN relaxation, 3 runs (10 atoms, spin-polarised): from 58 s (315 k-points, 4 steps) to 73 s (315 k-points, 7 steps) on 4 vCPUs (Intel Xeon), summing to 3.2 min.", "r²SCAN single point with band energies (10 atoms, 640 k-points, bands at 431 k-points, spin-polarised): 3.3 min on 4 vCPUs (Intel Xeon).", "Together these used 3.7 vCPU-hours."]}}